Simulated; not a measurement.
{"formula": "CaSiN2", "space_group": "Pbca", "property": "relaxed structure and ground state", "method": {"name": "PBE+D3", "program": "dft", "in_general": "The crystal is relaxed with density functional theory in a plane-wave PAW code, using PBE+D3, with spin. That is PBE, a GGA functional, with the D3(BJ) correction for dispersion forces. DFT starts from a learned potential's guess (PET-MAD or PET-OMat) where that lies near the starting structure, and from the starting structure too where the guess goes far. A few collinear magnetic orders are tried wherever a moment survives, and the relaxation keeps the starting symmetry unless such an order lowers it. All this is at 0 K, for perfectly ordered crystals, without zero-point energy, spin–orbit coupling or a Hubbard U."}, "structure": {"cell": {"a": 5.097, "b": 10.15, "c": 14.815}, "sites": [["Ca", "8c", 0.1536, 0.2262, 0.1873], ["Ca", "8c", 0.2416, 0.5098, 0.565], ["Si", "8c", 0.1829, 0.2298, 0.4372], ["Si", "8c", 0.2276, 0.5165, 0.8119], ["N", "8c", 0.0975, 0.5236, 0.2146], ["N", "8c", 0.1517, 0.7223, 0.0358], ["N", "8c", 0.1933, 0.5719, 0.4097], ["N", "8c", 0.2207, 0.1815, 0.8371]], "relaxed_in": "PBE+D3", "starting_structure": "a measured one from the Crystallography Open Database", "before_relaxation": {"space_group": "Pbca", "cell": {"a": 5.123, "b": 10.207, "c": 14.823}, "sites": [["Ca", "8c", 0.1538, 0.2259, 0.1876], ["Ca", "8c", 0.2414, 0.5097, 0.565], ["Si", "8c", 0.1828, 0.23, 0.4372], ["Si", "8c", 0.2265, 0.5166, 0.8121], ["N", "8c", 0.0949, 0.5226, 0.2155], ["N", "8c", 0.1495, 0.7239, 0.0354], ["N", "8c", 0.1972, 0.5732, 0.409], ["N", "8c", 0.2238, 0.1798, 0.8382]]}}, "values": {"volume_Å3_per_atom": 11.98, "density_g_per_cm3": 3.33, "formation_energy_eV_per_atom": -1.36, "band_gap_eV": 3.6, "least_direct_gap_eV": 3.6, "magnetic_order": "none"}, "measured": ["Measured at 150 K: a = 5.123 Å, b = 10.207 Å and c = 14.823 Å (Gál et al., Inorganic Chemistry, 2004; COD 4311197). The relaxed volume is 1.1% smaller. In the measured cell, the relaxed fractional coordinates put every atom within 0.03 Å of its measured place."], "notes_on_the_results": {"notes": ["Relaxed CaSiN₂: space group Pbca, 64 atoms in the primitive cell, 11.98 Å³ per atom, 3.33 g/cm³", "Neighbours: Ca1 has 8 N (4 at 2.42 to 2.45 and 4 at 2.77 to 3.06 Å), 2 Si at 3.03 and 3.10 Å and 1 Ca at 3.04 Å. Ca2 has 6 N (4 at 2.39 to 2.46 and 2 at 2.79 to 3.02 Å) and 1 Si at 2.95 Å [2 more N at 3.27 to 3.35 Å]. Si1 and Si2 have 4 N at 1.74 to 1.77 Å [SiN₄ tetrahedron, angles 103 to 121°]. N1 and N3 have 2 Si at 1.74 to 1.77 Å (125 to 128° apart) and 4 Ca (2 at 2.39 to 2.45 and 2 at 2.77 to 3.06 Å). N2 and N4 have 2 Si at 1.74 to 1.76 Å (130 to 134° apart) and 3 Ca (2 at 2.42 to 2.46 and 1 at 2.79 to 3.06 Å). The shortest Si–Si distance is 3.12 Å.", "Formation energy: −1.360 eV per atom, from fcc Ca (space group Fm-3m), Si (space group Fd-3m) and N₂ molecules.", "Magnetism: no moments survive from a start with parallel spins.", "Band gap (PBE+D3): 3.60 eV, direct, at Γ."]}, "run_times": {"this_calculation": ["The learned potential PET-MAD, first guess at the structure, which DFT may not use (64 atoms): 13 s on 4 vCPUs (Intel Xeon).", "PBE+D3 single point, 2 runs (64 atoms): 17 s (60 k-points) and 34 s (16 k-points, spin-polarised) on 16 vCPUs (AMD EPYC).", "PBE+D3 relaxation (64 atoms, 16 k-points, 6 steps): 27 s on 16 vCPUs (AMD EPYC).", "PBE+D3 single point with band energies, 2 runs (64 atoms, 16 k-points): 12 s (bands at 4 k-points) and 34 s (bands at 36 k-points) on 16 vCPUs (AMD EPYC).", "s-dftd3, D3 dispersion energies at several volumes (64 atoms): 1 s on 4 vCPUs (Intel Xeon).", "Together these used 34 vCPU-minutes."]}}